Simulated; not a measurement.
{"formula": "Ba5SrO6", "space_group": "C2/m", "property": "Raman spectrum", "method": {"name": "harmonic modes at Γ, from force constants, Born charges and Raman tensors by perturbation theory in r²SCAN, with Placzek's formula for a powder's areas at 532 nm and 300 K, off resonance", "program": "The DFT code, with our own scripts for the modes, their symmetries and their areas", "known_error": "In our tests on 40 insulators, half of 110 measured Raman lines were met within 1.4%, and nine in ten within 7%; the line of largest area was the one that is measured strongest in 8 of 10 crystals (whose spectra we took from memory), and no efficiency was set against a measured one."}, "notes": ["Strongest means of largest area. Widths aren't calculated, and a narrow line may stand taller.", "Only a few kinds of bond are examined in naming a mode's motion, so it may also stretch others.", "The remaining notes are on the crystal's structure and ground state.", "The gap in r²SCAN is typically 20 to 30% too narrow, by our tests."], "caution": "Some of these results are doubtful; see the notes after them.", "values": {"lines_allowed_by_symmetry": 15, "strongest_line_cm-1": 303, "strongest_line_percent_of_area": 46, "strongest_line_efficiency_1e-9_per_cm_per_sr": 12, "total_efficiency_1e-9_per_cm_per_sr": 26, "lines": [{"frequency_cm-1": 72, "symmetry": "Bg", "area_percent_of_strongest": 11, "kinetic_energy_and_motion": "Ba 100%"}, {"frequency_cm-1": 83, "symmetry": "Bg", "area_percent_of_strongest": 8, "kinetic_energy_and_motion": "Ba 100%"}, {"frequency_cm-1": 103, "symmetry": "Ag", "area_percent_of_strongest": 14, "kinetic_energy_and_motion": "Ba 100%"}, {"frequency_cm-1": 117, "symmetry": "Bg", "area_percent_of_strongest": "<1", "kinetic_energy_and_motion": "Ba 100%"}, {"frequency_cm-1": 128, "symmetry": "Ag", "area_percent_of_strongest": 12, "kinetic_energy_and_motion": "Ba 99%"}, {"frequency_cm-1": 133, "symmetry": "Bg", "area_percent_of_strongest": 4, "kinetic_energy_and_motion": "Ba 99%"}, {"frequency_cm-1": 172, "symmetry": "Bg", "area_percent_of_strongest": "<1", "kinetic_energy_and_motion": "O 100%"}, {"frequency_cm-1": 188, "symmetry": "Ag", "area_percent_of_strongest": 8, "kinetic_energy_and_motion": "O 100%; stretches Ba–O"}, {"frequency_cm-1": 191, "symmetry": "Bg", "area_percent_of_strongest": 2, "kinetic_energy_and_motion": "O 99%; stretches Ba–O"}, {"frequency_cm-1": 207, "symmetry": "Bg", "area_percent_of_strongest": 3, "kinetic_energy_and_motion": "O 100%; stretches Ba–O"}, {"frequency_cm-1": 225, "symmetry": "Ag", "area_percent_of_strongest": 12, "kinetic_energy_and_motion": "O 100%; stretches Ba–O"}, {"frequency_cm-1": 230, "symmetry": "Bg", "area_percent_of_strongest": 7, "kinetic_energy_and_motion": "O 100%; stretches Ba–O"}, {"frequency_cm-1": 303, "symmetry": "Ag", "area_percent_of_strongest": 100, "kinetic_energy_and_motion": "O 100%"}, {"frequency_cm-1": 311, "symmetry": "Ag", "area_percent_of_strongest": 20, "kinetic_energy_and_motion": "O 100%; stretches Ba–O"}, {"frequency_cm-1": 395, "symmetry": "Ag", "area_percent_of_strongest": 14, "kinetic_energy_and_motion": "O 100%; stretches Ba–O"}], "optical_modes_by_where_symmetry_allows_them": {"Raman": "7Ag + 8Bg", "infrared": "7Au + 11Bu"}, "mean_electronic_permittivity": 3.84}, "structure": {"cell": {"a": 6.717, "b": 11.636, "c": 6.706, "beta": 109.49}, "sites": [["Ba", "2a", 0, 0, 0], ["Ba", "4g", 0, 0.3355, 0], ["Ba", "4h", 0, 0.1672, 0.5], ["Sr", "2d", 0, 0.5, 0.5], ["O", "4i", 0.2611, 0, 0.7452], ["O", "8j", 0.2415, 0.3398, 0.7439]], "relaxed_in": "r²SCAN", "starting_structure": "a calculated one from the Alexandria database"}, "ground_state": {"method": "r²SCAN", "program": "dft", "energy_above_hull_meV_per_atom": 13, "magnetic_order": "none"}, "notes_on_the_results": {"notes": ["In the vibration at 303 cm⁻¹, with the largest move of an atom taken as 0.1 Å, the first-order changes of length include +0.09 Å for Sr–O (2.65 Å long) and −0.09 to +0.03 Å for Ba–O (2.71 to 2.85 Å long, and changing most at 2.83).", "For the three strongest lines, the sites with at least 15% of the kinetic energy are: O2 (68%) and O1 (32%) in the Ag line at 303 cm⁻¹; O2 (77%) and O1 (23%) in the Ag line at 311 cm⁻¹; O2 (66%) and O1 (34%) in the Ag line at 395 cm⁻¹. An element's sites are numbered in the structure's order.", "With a least direct gap of only 2.52 eV in r²SCAN, the Raman strengths are rough, and in our test a gap of 1.2 eV gave ZnO the wrong strongest line. They grow fast as a gap narrows, so any error in the gap shows in them, and a laser of 2.33 eV that is near the real gap, or above it, gives other strengths, by resonance.", "A separate calculation of its harmonic spectrum, by frozen waves, found no imaginary mode at its own wavevectors."]}, "run_times": {"this_property": ["r²SCAN DFPT Γ-point phonons, permittivity and Born charges with their ground state (12 atoms, 4×4×4 k-mesh, further k-points of its own for the field's response): 95 s on 4 vCPUs (Intel Xeon 6975P-C).", "r²SCAN DFPT Raman tensors and χ⁽²⁾ with their ground state (12 atoms, 4×4×4 k-mesh, further k-points of its own for the field's response): 2.4 min on 16 vCPUs (Intel Xeon).", "Together these used 45 vCPU-minutes."]}}